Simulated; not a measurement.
{"step": "CCHCHCHCC* + O* → CCCHCHCC* + OH*", "face": "Ir(100)", "about": "Part of a network of reactions for the thermal atomic layer deposition of Ir on itself. The slab was cut from the crystal at rev-vdW-DF2's lattice (a = 3.859 Å), and is 7.7 Å thick, with its lowest 60% of atoms held. In rev-vdW-DF2 its surface energy is 22% above that of the lowest face that was tried, (111). In rev-vdW-DF2's tests of this slab with Cl, CO and an adatom, a finer k-mesh than the energies' moved an energy of adsorption by up to 0.009 eV (0.5%), a wider cell (where the site was the same) by 0.02 eV (0.9%), and more held layers by 0.06 eV (3.3%), where the percentages are of those energies' mean size. This face is as it was cut. A real clean Ir(100) takes on a denser, nearly hexagonal top layer, which many adsorbates undo, and which wasn't calculated.", "method": "Plane-wave PAW DFT in our DFT code. rev-vdW-DF2 made the structures and vibrations, from starts that learned potentials proposed, and r²SCAN+rVV10, optB88-vdW and RPBE are single points on those structures. optB88-vdW is close kin to rev-vdW-DF2, so their agreement shows little, and RPBE has no dispersion, so it binds large fragments too weakly. A star marks what is adsorbed. Each fragment is alone in its cell on a clean face, where a film that grows is crowded and rough. Energies are electronic, with no zero-point energy unless they say so. The slab is Ir80, with its lowest 48 atoms held, in a cell of 1.19 nm² by 25 Å, with a dipole correction. Its k-mesh is 2×2 shifted for structures and 3×3 shifted for energies, which are extrapolated from a Gaussian smearing of 0.2 eV. Each energy had a search for lower electronic states. rev-vdW-DF2's also tested for a magnet, and the other methods have spin only where it found one. Wavenumbers are with the slab held still, so by the reduced mass the stretch of a bond to one of its atoms is too low, by up to about half where that atom is much the lighter. Reactants and products are each at their lowest found, and apart, from runs that aren't among those timed here. Atoms count as bonded within 1.22 times the sum of their covalent radii plus 0.1 Å, and hollows of different stacking aren't told apart.", "search": "The learned potential PET-MAD began 18 scans and 40 guesses with the bonds half made, and refined the lowest, which it also tried at 24 other places. Another learned potential climbed from 32 copies of the lowest tops. DFT tried 3 of the lowest paths, and a lower one may exist. Moves between sites and conformers are taken to be faster than the step. One calculator jumped between all these structures, which is the likely cause of any warning on its trajectory's energy.", "known_errors": ["Against 15 barriers of small molecules on Ru, Rh, Ir and NiAl, derived from measurements (three are those of functionals that match molecular beams, one of them RPBE), the mean absolute error was 0.41 eV (46% of the mean size) in rev-vdW-DF2, 0.50 (55%) in r²SCAN+rVV10, 0.35 (39%) in optB88-vdW and 0.16 (18%) in RPBE. On average rev-vdW-DF2 put the 7 from the gas 0.56 eV (77%) too low, the 5 splittings on the surface 0.29 eV (31%) too low and the 3 recombinations 0.28 eV (22%) too high. In rev-vdW-DF2, 29 differences between them of over 0.2 eV (0.87 on average) were 58% off, and 86% had the right sign. So rev-vdW-DF2 missed our pass mark (0.2 eV and 25%, with differences under 50% off and 85% right in sign). RPBE met it. Trends between faces are barely tested. No measured case had a halogen, a precursor or a large ligand, or was on Mo or a silicide.", "A random 162 steps were searched again on PET-MAD alone, about three times as hard and from another seed. In rev-vdW-DF2 its top was over 0.1 eV lower (about 14% of a typical barrier) in 24, and that much higher in 11. Only 10 of the lower ones were converged saddles that lead to the products, and those were at most 0.5 eV lower.", "As a test of the program alone, VASP made r²SCAN+rVV10 single points on the same structures for 1099 steps of smaller fragments without spin. Its barriers differed from our DFT code's by a mean 0.004 eV (0.6% of their mean size), and by at most 0.03."], "outcome": "The top is a saddle that was converged on DFT's forces, with a negative curvature along its mode. DFT relaxations from its two sides gave the structures before and after it. Those could stop at 0.05 eV/Å, so either may be a shelf and no true minimum.", "top_above_the_reactants_eV": {"rev-vdW-DF2": 1.63, "r²SCAN+rVV10": 1.78, "optB88-vdW": 1.58, "RPBE": 1.51, "range": "0.27 eV, 17% of their mean size (0.20 eV without RPBE)"}, "reaction_energy_eV": {"rev-vdW-DF2": -0.36, "r²SCAN+rVV10": -0.5, "optB88-vdW": -0.35, "RPBE": -0.34, "range": "0.16 eV, 41% of their mean size (0.15 eV without RPBE)", "signs": "agree"}, "rates": {"about": "By transition-state theory, at kT/h over the highest in free energy of the top and the two sides, with no tunnelling, diffusion or count of equivalent paths. Where two fragments meet, a constant is per site, and is to be multiplied by both coverages. The adsorbate's atoms vibrate harmonically on a rigid slab, with imaginary modes and those under 50 cm⁻¹ raised to that, which understates the entropy of what is loosely bound.", "°C": [200, 300, 400], "forward": {"rev-vdW-DF2_zero_point_change_to_the_top_eV": -0.15, "rev-vdW-DF2_prefactor_over_the_top_at_300_°C_per_s": "2.9e+13", "log10_rate_constant_per_s": {"rev-vdW-DF2": [-2.3, 0.5, 2.5], "r²SCAN+rVV10": [-3.9, -0.8, 1.4], "optB88-vdW": [-1.8, 0.9, 2.9], "RPBE": [-1.1, 1.5, 3.4], "range": [2.8, 2.3, 2.0], "range_without_RPBE": [2.1, 1.7, 1.5]}}, "backward": {"rev-vdW-DF2_zero_point_change_to_the_top_eV": -0.17, "rev-vdW-DF2_prefactor_over_the_top_at_300_°C_per_s": "2.3e+13", "log10_rate_constant_per_s": {"rev-vdW-DF2": [-6.1, -2.6, -0.2], "r²SCAN+rVV10": [-9.1, -5.1, -2.3], "optB88-vdW": [-5.5, -2.1, 0.2], "RPBE": [-4.6, -1.4, 0.8], "range": [4.5, 3.7, 3.1], "range_without_RPBE": [3.6, 3.0, 2.5]}}}, "in_rev-vdW-DF2": {"apart": {"CCHCHCHCC*": "C to 3 Ir; C to 2 Ir; C to 1 Ir (×3); C to 4 Ir", "O*": "O to 2 Ir", "CCCHCHCC*": "C to 3 Ir (×2); C to 2 Ir (×2); C to 1 Ir (×2)", "OH*": "O to 2 Ir"}, "along_the_path": {"before": {"eV_against_the_top_on_the_structures_mesh": -1.52, "parting_C7–H8_Å": 1.1, "forming_H8–O10_Å": 2.44, "bonded": "C to 3 Ir; C to 2 Ir; C to 1 Ir; C to 4 Ir; O to 2 Ir"}, "top": {"eV_against_the_top_on_the_structures_mesh": 0.0, "parting_C7–H8_Å": 1.55, "forming_H8–O10_Å": 1.2, "bonded": "C to 3 Ir; C to 2 Ir; C to 1 Ir; C to 4 Ir; O to 2 Ir"}, "after": {"eV_against_the_top_on_the_structures_mesh": -1.59, "parting_C7–H8_Å": 3.18, "forming_H8–O10_Å": 0.98, "bonded": "C to 2 Ir (×3); C to 3 Ir; O to 2 Ir"}}, "at_the_top": {"bonds_to_the_slab_Å": {"C1–Ir(s)": [2.01, 2.09, 2.36], "C2–Ir(s)": [2.06, 2.21], "C7–Ir(s)": [2.17], "C9–Ir(s)": [2.12, 2.16, 2.17, 2.25], "O10–Ir(s)": [2.04, 2.08]}, "own_bonds_Å": {"C1–C2": 1.42, "C2–C3": 1.43, "C3–C5": 1.38, "C5–C7": 1.45, "C7–C9": 1.42, "H8–O10": 1.2}, "bader_charge_e": -1.47, "bader_charges_e": {"C1": -0.33, "C2": -0.23, "C3": 0.04, "C5": 0.02, "C7": -0.23, "C9": -0.42, "O10": -0.87}, "work_function_eV": {"clean": 5.81, "with_it": 5.29}, "d_band_centre_of_the_bonded_atoms_when_clean_eV": -2.02, "largest_move_of_a_slab_atom_Å": 0.14, "wavenumbers_cm-1": "1572i 127 177 249 256 279 310 335 339 390 411 431 474 484 506 603 722 749 881 913 954 1115 1156 1261 1296 1394 1413 1440 3044 3060", "structure_Å": "C1 0.00 0.00 1.17; C2 -1.31 0.27 1.64; C3 -2.11 0.35 2.83; H4 -1.80 -0.26 3.68; C5 -3.27 1.10 2.95; H6 -3.85 0.92 3.86; C7 -3.81 2.08 2.04; H8 -5.07 2.98 2.05; C9 -3.06 2.80 1.06; O10 -5.61 3.95 1.59; Ir(s) -1.67 -1.25 0.07; Ir(s) 1.10 -1.29 0.09; Ir(s) 1.07 1.43 0.08; Ir(s) -1.65 1.52 0.04; Ir(s) -4.38 1.40 0.05; Ir(s) -4.27 4.24 0.08; Ir(s) -1.62 4.19 0.03; Ir(s) -7.07 4.13 0.13"}}, "run_times": ["a search for a fragment's poses with the learned potential PET-MAD (89 atoms): 832 s on 16 vCPUs (Intel Xeon).", "a search for a step's saddles with the learned potential PET-MAD (90 atoms): 1,795 s on 16 vCPUs (AMD EPYC).", "rev-vdW-DF2 search for a saddle and its ends in our DFT code, with the learned potential PET-MAD choosing the steps (90 atoms): 1,018 s on 16 vCPUs (AMD EPYC).", "rev-vdW-DF2 relaxation of a slab in our DFT code (80 atoms): 58 s on 16 vCPUs (Intel Xeon).", "rev-vdW-DF2 single point on a slab in our DFT code, with a search for lower electronic states, 3 runs (80 to 90 atoms): 29 to 939 s each on 16 vCPUs (AMD EPYC, Intel Xeon).", "r²SCAN+rVV10 single point on a slab in our DFT code, with a search for lower electronic states, 2 runs (80 to 90 atoms): 193 to 211 s each on 16 vCPUs (AMD EPYC).", "optB88-vdW single point on a slab in our DFT code, with a search for lower electronic states, 2 runs (80 to 90 atoms): 49 to 90 s each on 16 vCPUs (AMD EPYC, Intel Xeon).", "RPBE single point on a slab in our DFT code, with a search for lower electronic states, 2 runs (80 to 90 atoms): 50 to 56 s each on 16 vCPUs (AMD EPYC).", "searches for saddles and their ends with a learned potential, and not DFT (90 atoms): 14 s on one shared H100.", "rev-vdW-DF2 force constants of an adsorbate by finite differences in our DFT code, 2 runs (90 atoms): 739 to 896 s each on 16 vCPUs (AMD EPYC)."]}